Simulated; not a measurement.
{"formula": "Hf3Sn2S8", "space_group": "C2/m", "property": "Mössbauer parameters", "of": {"nucleus": "119Sn"}, "method": {"name": "r²SCAN", "program": "dft", "known_error": "In our tests its isomer shifts missed 27 measured ones by 0.12 mm/s on average, and its splittings were typically a quarter off, and too large for tin(II)."}, "notes": ["The parameters are for atoms at rest. Velocities are for the γ ray of 23.87 keV. The splitting has the sign of eQVzz, for the excited level's tabulated quadrupole moment Q of −132 mb (Stone, IAEA, INDC(NDS)-0833, 2021).", "The isomer shift is against CaSnO₃ or SnO₂, from the density at the nucleus by a straight line that is fitted to the measured shifts of 27 sites. How well it ranks similar crystals hasn't been tested.", "Spin–orbit coupling is left out, which can move the gradients at and beside Hf and Sn. In our tests it moved some heavy elements' by next to nothing, and Bi's in Bi₂Se₃ by over half."], "structure": {"cell": {"a": 14.277, "b": 7.403, "c": 6.442, "beta": 108.07}, "sites": [["Hf", "2a", 0, 0, 0], ["Hf", "4h", 0, 0.2565, 0.5], ["Sn", "4i", 0.2902, 0, 0.8552], ["S", "4i", 0.1021, 0, 0.3994], ["S", "4i", 0.3886, 0, 0.5552], ["S", "8j", 0.1069, 0.2353, 0.8976]], "relaxed_in": "r²SCAN", "starting_structure": "a calculated one from the Alexandria database"}, "values": {"sites": {"Sn": {"isomer_shift_mm_per_s": 3.76, "quadrupole_splitting_mm_per_s": 0.53, "Vzz_1e21_V_per_m2": -6.13, "asymmetry": 0.52, "Vzz_axis": "at 53° to its shortest bond (to S)"}}}, "ground_state": {"method": "r²SCAN", "program": "dft", "energy_above_hull_meV_per_atom": 64, "magnetic_order": "none"}, "notes_on_the_results": {"notes": ["By Löwdin's projections, Sn's valence shell holds 1.87 s and 1.51 p electrons, of which the p orbital along the axis of Vzz holds 0.57 electrons, and the two across it 0.47 each on average. These counts move charge from anions to cations, so they compare only between sites with like neighbours, and to about 0.03 electron. In our tests an imbalance of under 0.2 electron followed the gradient poorly. In a few test crystals an s electron was worth about +3.6 mm/s of shift, and a p electron −0.4.", "The remaining notes are on the crystal's structure and ground state.", "At its size, the gap in r²SCAN is typically 20 to 40% too narrow, by our tests, and can be under half the real one."]}, "run_times": {"this_property": ["r²SCAN single point with electric field gradients (13 atoms, 135 k-points): 29 s on 4 vCPUs (AMD EPYC).", "r²SCAN single point (13 atoms, 135 k-points): 29 s on 4 vCPUs (AMD EPYC).", "Together these used 3.9 vCPU-minutes."]}}